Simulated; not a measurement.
{"series": "A film of a polar (Pca2₁) fluorite-type crystal (111), 6 cation planes thick, at the polar bulk's lattice, between Ru(0001) electrodes, with 1/2 O removed for each outermost cation at the top face", "what_changes": "the film", "about": "These values are gathered from the members' own records, and the series may have further members that aren't given here. A pair of members is compared in the methods that have both. The methods disagree on it if two put it in opposite orders, each by more than any stated margin, and it's otherwise too close to tell if one is within that margin. Signs are counted likewise. A percentage is null where the mean size is within the margin. Agreement between methods doesn't show that they're right.", "quantities": [{"quantity": "the electron barrier at the top electrode, with the polarisation pointing towards it, with HSE06's band edges, in eV", "methods_and_checks": ["Each is a shorted, periodic stack at 0 K, relaxed in r²SCAN+rVV10 in VASP from one domain, with interfaces that the learned potential PET-MAD proposed. The other methods are single points on that structure. The electrodes are strained onto the film, by amounts and in cells that can differ between members. An alloy is one ordered arrangement. A stack with an electrode of pure Fe, Co or Ni has collinear spin, and any other has no spin, even if it's magnetic. A barrier is the distance from the Fermi level to the film's band edge, extrapolated to its outermost cations along the straight line of the electrostatic potential at its middle's atoms, whose slope is the field. In a polar (001) fluorite that line is fitted with a tail from each face, which falls to 31% a plane, so its field is the one that the middle would have without the faces' distortions. The values with HSE06's edges are r²SCAN+rVV10's, moved by HSE06's shift of the edge in the film's bulk, so for one bulk their changes are r²SCAN+rVV10's own. These ideal interfaces miss our marks against measured ones, which are rough, oxidised and full of defects. Our 52 barriers with HSE06's edges are a mean of 0.6 eV (28%) off, counting three that we couldn't calculate as wholly wrong, and their changes between electrodes 0.47 eV (94%), with 71% of signs right. In GaN the Fermi level always came out too near the valence band, by up to 1.2 eV. In our own tests, HSE06 in the whole stack differed from its edges alone by a mean of 0.15 eV, and by up to 0.7 (25%). An electrode twice as thick moved two stacks' barriers by up to 0.07 eV (3%), and Quantum ESPRESSO matched VASP's PBEsol barriers to a mean of 0.01 eV (under 1%). Faces of nearly the same energy can have very different barriers, and the search can miss a lower one. Between HfO₂, Hf₀.₅Zr₀.₅O₂ and ZrO₂ on one electrode, beyond the usual shift between those films, 30% of the barriers differed by over 0.25 eV (14% of their mean), and the worst by 2.5 eV, which can reverse the change on switching. So such a difference may come from the face that was found, and not from the film or electrode."], "members": [{"member": "HfO₂", "note": "Its cell has 45 Å², with an electrode strained by up to 2%.", "HSE06's edges on r²SCAN+rVV10's line-up": 2.26}, {"member": "Hf₀.₅Zr₀.₅O₂", "note": "Its cell has 45 Å², with an electrode strained by up to 3%.", "HSE06's edges on r²SCAN+rVV10's line-up": 2.0}, {"member": "ZrO₂", "note": "Its cell has 46 Å², with an electrode strained by up to 3%.", "HSE06's edges on r²SCAN+rVV10's line-up": 1.83}]}, {"quantity": "the electron barrier at the top electrode, with the polarisation pointing towards it, in eV", "methods_and_checks": ["Each is a shorted, periodic stack at 0 K, relaxed in r²SCAN+rVV10 in VASP from one domain, with interfaces that the learned potential PET-MAD proposed. The other methods are single points on that structure. The electrodes are strained onto the film, by amounts and in cells that can differ between members. An alloy is one ordered arrangement. A stack with an electrode of pure Fe, Co or Ni has collinear spin, and any other has no spin, even if it's magnetic. A barrier is the distance from the Fermi level to the film's band edge, extrapolated to its outermost cations along the straight line of the electrostatic potential at its middle's atoms, whose slope is the field. In a polar (001) fluorite that line is fitted with a tail from each face, which falls to 31% a plane, so its field is the one that the middle would have without the faces' distortions. These ideal interfaces miss our marks against measured ones, which are rough, oxidised and full of defects. Our 52 barriers with HSE06's edges are a mean of 0.6 eV (28%) off, counting three that we couldn't calculate as wholly wrong, and their changes between electrodes 0.47 eV (94%), with 71% of signs right. In GaN the Fermi level always came out too near the valence band, by up to 1.2 eV. In our own tests, HSE06 in the whole stack differed from its edges alone by a mean of 0.15 eV, and by up to 0.7 (25%). An electrode twice as thick moved two stacks' barriers by up to 0.07 eV (3%), and Quantum ESPRESSO matched VASP's PBEsol barriers to a mean of 0.01 eV (under 1%). Faces of nearly the same energy can have very different barriers, and the search can miss a lower one. Between HfO₂, Hf₀.₅Zr₀.₅O₂ and ZrO₂ on one electrode, beyond the usual shift between those films, 30% of the barriers differed by over 0.25 eV (14% of their mean), and the worst by 2.5 eV, which can reverse the change on switching. So such a difference may come from the face that was found, and not from the film or electrode."], "members": [{"member": "HfO₂", "note": "Its cell has 45 Å², with an electrode strained by up to 2%.", "r²SCAN+rVV10": 1.84, "PBEsol": 1.58, "LDA": 1.5, "RPBE": 1.71, "TASK": 2.31}, {"member": "Hf₀.₅Zr₀.₅O₂", "note": "Its cell has 45 Å², with an electrode strained by up to 3%.", "r²SCAN+rVV10": 1.58, "PBEsol": 1.35, "LDA": 1.29, "RPBE": 1.41, "TASK": 1.92}, {"member": "ZrO₂", "note": "Its cell has 46 Å², with an electrode strained by up to 3%.", "r²SCAN+rVV10": 1.42, "PBEsol": 1.2, "LDA": 1.15, "RPBE": 1.26, "TASK": 1.74}], "agreement": {"margin": 0.05, "all methods": {"on_each_member's_sign": {"agree": 3, "disagree": 0}, "on_each_pair's_order": {"agree": 3, "disagree": 0}}, "PBEsol against r²SCAN+rVV10": {"on_each_member's_sign": {"agree": 3, "disagree": 0}, "on_each_pair's_order": {"agree": 3, "disagree": 0}, "mean_difference": -0.237, "mean_absolute_difference_as_percent_of_the_mean_size": 14.7, "mean_absolute_difference_in_changes_between_members_as_percent_of_their_mean_size": 9.5}, "LDA against r²SCAN+rVV10": {"on_each_member's_sign": {"agree": 3, "disagree": 0}, "on_each_pair's_order": {"agree": 3, "disagree": 0}, "mean_difference": -0.3, "mean_absolute_difference_as_percent_of_the_mean_size": 18.6, "mean_absolute_difference_in_changes_between_members_as_percent_of_their_mean_size": 16.7}, "RPBE against r²SCAN+rVV10": {"on_each_member's_sign": {"agree": 3, "disagree": 0}, "on_each_pair's_order": {"agree": 3, "disagree": 0}, "mean_difference": -0.153, "mean_absolute_difference_as_percent_of_the_mean_size": 9.5, "mean_absolute_difference_in_changes_between_members_as_percent_of_their_mean_size": 9.5}, "TASK against r²SCAN+rVV10": {"on_each_member's_sign": {"agree": 3, "disagree": 0}, "on_each_pair's_order": {"agree": 3, "disagree": 0}, "mean_difference": 0.377, "mean_absolute_difference_as_percent_of_the_mean_size": 23.3, "mean_absolute_difference_in_changes_between_members_as_percent_of_their_mean_size": 35.7}}}, {"quantity": "the electron barrier at the top electrode, with the polarisation pointing away from it, with HSE06's band edges, in eV", "methods_and_checks": ["Each is a shorted, periodic stack at 0 K, relaxed in r²SCAN+rVV10 in VASP from one domain, with interfaces that the learned potential PET-MAD proposed. The other methods are single points on that structure. The electrodes are strained onto the film, by amounts and in cells that can differ between members. An alloy is one ordered arrangement. A stack with an electrode of pure Fe, Co or Ni has collinear spin, and any other has no spin, even if it's magnetic. A barrier is the distance from the Fermi level to the film's band edge, extrapolated to its outermost cations along the straight line of the electrostatic potential at its middle's atoms, whose slope is the field. In a polar (001) fluorite that line is fitted with a tail from each face, which falls to 31% a plane, so its field is the one that the middle would have without the faces' distortions. The values with HSE06's edges are r²SCAN+rVV10's, moved by HSE06's shift of the edge in the film's bulk, so for one bulk their changes are r²SCAN+rVV10's own. These ideal interfaces miss our marks against measured ones, which are rough, oxidised and full of defects. Our 52 barriers with HSE06's edges are a mean of 0.6 eV (28%) off, counting three that we couldn't calculate as wholly wrong, and their changes between electrodes 0.47 eV (94%), with 71% of signs right. In GaN the Fermi level always came out too near the valence band, by up to 1.2 eV. In our own tests, HSE06 in the whole stack differed from its edges alone by a mean of 0.15 eV, and by up to 0.7 (25%). An electrode twice as thick moved two stacks' barriers by up to 0.07 eV (3%), and Quantum ESPRESSO matched VASP's PBEsol barriers to a mean of 0.01 eV (under 1%). Faces of nearly the same energy can have very different barriers, and the search can miss a lower one. Between HfO₂, Hf₀.₅Zr₀.₅O₂ and ZrO₂ on one electrode, beyond the usual shift between those films, 30% of the barriers differed by over 0.25 eV (14% of their mean), and the worst by 2.5 eV, which can reverse the change on switching. So such a difference may come from the face that was found, and not from the film or electrode."], "members": [{"member": "HfO₂", "note": "Its cell has 45 Å², with an electrode strained by up to 2%.", "HSE06's edges on r²SCAN+rVV10's line-up": 2.36}, {"member": "Hf₀.₅Zr₀.₅O₂", "note": "Its cell has 45 Å², with an electrode strained by up to 3%.", "HSE06's edges on r²SCAN+rVV10's line-up": 2.04}, {"member": "ZrO₂", "note": "Its cell has 46 Å², with an electrode strained by up to 3%.", "HSE06's edges on r²SCAN+rVV10's line-up": 1.84}]}, {"quantity": "the electron barrier at the top electrode, with the polarisation pointing away from it, in eV", "methods_and_checks": ["Each is a shorted, periodic stack at 0 K, relaxed in r²SCAN+rVV10 in VASP from one domain, with interfaces that the learned potential PET-MAD proposed. The other methods are single points on that structure. The electrodes are strained onto the film, by amounts and in cells that can differ between members. An alloy is one ordered arrangement. A stack with an electrode of pure Fe, Co or Ni has collinear spin, and any other has no spin, even if it's magnetic. A barrier is the distance from the Fermi level to the film's band edge, extrapolated to its outermost cations along the straight line of the electrostatic potential at its middle's atoms, whose slope is the field. In a polar (001) fluorite that line is fitted with a tail from each face, which falls to 31% a plane, so its field is the one that the middle would have without the faces' distortions. These ideal interfaces miss our marks against measured ones, which are rough, oxidised and full of defects. Our 52 barriers with HSE06's edges are a mean of 0.6 eV (28%) off, counting three that we couldn't calculate as wholly wrong, and their changes between electrodes 0.47 eV (94%), with 71% of signs right. In GaN the Fermi level always came out too near the valence band, by up to 1.2 eV. In our own tests, HSE06 in the whole stack differed from its edges alone by a mean of 0.15 eV, and by up to 0.7 (25%). An electrode twice as thick moved two stacks' barriers by up to 0.07 eV (3%), and Quantum ESPRESSO matched VASP's PBEsol barriers to a mean of 0.01 eV (under 1%). Faces of nearly the same energy can have very different barriers, and the search can miss a lower one. Between HfO₂, Hf₀.₅Zr₀.₅O₂ and ZrO₂ on one electrode, beyond the usual shift between those films, 30% of the barriers differed by over 0.25 eV (14% of their mean), and the worst by 2.5 eV, which can reverse the change on switching. So such a difference may come from the face that was found, and not from the film or electrode."], "members": [{"member": "HfO₂", "note": "Its cell has 45 Å², with an electrode strained by up to 2%.", "r²SCAN+rVV10": 1.93, "PBEsol": 1.66, "LDA": 1.58, "RPBE": 1.78, "TASK": 2.41}, {"member": "Hf₀.₅Zr₀.₅O₂", "note": "Its cell has 45 Å², with an electrode strained by up to 3%.", "r²SCAN+rVV10": 1.61, "PBEsol": 1.36, "LDA": 1.3, "RPBE": 1.42, "TASK": 1.95}, {"member": "ZrO₂", "note": "Its cell has 46 Å², with an electrode strained by up to 3%.", "r²SCAN+rVV10": 1.43, "PBEsol": 1.2, "LDA": 1.15, "RPBE": 1.25, "TASK": 1.75}], "agreement": {"margin": 0.05, "all methods": {"on_each_member's_sign": {"agree": 3, "disagree": 0}, "on_each_pair's_order": {"agree": 3, "disagree": 0}}, "PBEsol against r²SCAN+rVV10": {"on_each_member's_sign": {"agree": 3, "disagree": 0}, "on_each_pair's_order": {"agree": 3, "disagree": 0}, "mean_difference": -0.25, "mean_absolute_difference_as_percent_of_the_mean_size": 15.1, "mean_absolute_difference_in_changes_between_members_as_percent_of_their_mean_size": 8.0}, "LDA against r²SCAN+rVV10": {"on_each_member's_sign": {"agree": 3, "disagree": 0}, "on_each_pair's_order": {"agree": 3, "disagree": 0}, "mean_difference": -0.313, "mean_absolute_difference_as_percent_of_the_mean_size": 18.9, "mean_absolute_difference_in_changes_between_members_as_percent_of_their_mean_size": 14.0}, "RPBE against r²SCAN+rVV10": {"on_each_member's_sign": {"agree": 3, "disagree": 0}, "on_each_pair's_order": {"agree": 3, "disagree": 0}, "mean_difference": -0.173, "mean_absolute_difference_as_percent_of_the_mean_size": 10.5, "mean_absolute_difference_in_changes_between_members_as_percent_of_their_mean_size": 8.0}, "TASK against r²SCAN+rVV10": {"on_each_member's_sign": {"agree": 3, "disagree": 0}, "on_each_pair's_order": {"agree": 3, "disagree": 0}, "mean_difference": 0.38, "mean_absolute_difference_as_percent_of_the_mean_size": 22.9, "mean_absolute_difference_in_changes_between_members_as_percent_of_their_mean_size": 32.0}}}, {"quantity": "the upward polarisation in the film's middle, as a share of the bulk's at the same strain, after relaxing from the upward state", "methods_and_checks": ["Each is a shorted, periodic stack at 0 K, relaxed in r²SCAN+rVV10 in VASP from one domain, with interfaces that the learned potential PET-MAD proposed. The other methods are single points on that structure. The electrodes are strained onto the film, by amounts and in cells that can differ between members. An alloy is one ordered arrangement. A stack with an electrode of pure Fe, Co or Ni has collinear spin, and any other has no spin, even if it's magnetic. The barriers' changes on switching also miss our mark. Eight are a mean of 0.7 eV (130%) from measured ones, which is worse than guessing no change. SrRuO₃'s screening length on BaTiO₃ is 2.1 and 3.4 times two measured ones. An electrode twice as thick moved two stacks' changes by 0.05 eV (14 and 10%). Faces of nearly the same energy can have very different barriers, and the search can miss a lower one. Between HfO₂, Hf₀.₅Zr₀.₅O₂ and ZrO₂ on one electrode, beyond the usual shift between those films, 30% of the barriers differed by over 0.25 eV (14% of their mean), and the worst by 2.5 eV, which can reverse the change on switching. So such a difference may come from the face that was found, and not from the film or electrode."], "members": [{"member": "HfO₂", "note": "Its cell has 45 Å², with an electrode strained by up to 2%.", "r²SCAN+rVV10": 0.93}, {"member": "Hf₀.₅Zr₀.₅O₂", "note": "Its cell has 45 Å², with an electrode strained by up to 3%.", "r²SCAN+rVV10": 0.92}, {"member": "ZrO₂", "note": "Its cell has 46 Å², with an electrode strained by up to 3%.", "r²SCAN+rVV10": 0.93}]}, {"quantity": "the downward polarisation in the film's middle, as a share of the bulk's at the same strain, after relaxing from the downward state", "methods_and_checks": ["Each is a shorted, periodic stack at 0 K, relaxed in r²SCAN+rVV10 in VASP from one domain, with interfaces that the learned potential PET-MAD proposed. The other methods are single points on that structure. The electrodes are strained onto the film, by amounts and in cells that can differ between members. An alloy is one ordered arrangement. A stack with an electrode of pure Fe, Co or Ni has collinear spin, and any other has no spin, even if it's magnetic. The barriers' changes on switching also miss our mark. Eight are a mean of 0.7 eV (130%) from measured ones, which is worse than guessing no change. SrRuO₃'s screening length on BaTiO₃ is 2.1 and 3.4 times two measured ones. An electrode twice as thick moved two stacks' changes by 0.05 eV (14 and 10%). Faces of nearly the same energy can have very different barriers, and the search can miss a lower one. Between HfO₂, Hf₀.₅Zr₀.₅O₂ and ZrO₂ on one electrode, beyond the usual shift between those films, 30% of the barriers differed by over 0.25 eV (14% of their mean), and the worst by 2.5 eV, which can reverse the change on switching. So such a difference may come from the face that was found, and not from the film or electrode."], "members": [{"member": "HfO₂", "note": "Its cell has 45 Å², with an electrode strained by up to 2%.", "r²SCAN+rVV10": 1.12}, {"member": "Hf₀.₅Zr₀.₅O₂", "note": "Its cell has 45 Å², with an electrode strained by up to 3%.", "r²SCAN+rVV10": 1.14}, {"member": "ZrO₂", "note": "Its cell has 46 Å², with an electrode strained by up to 3%.", "r²SCAN+rVV10": 1.18}]}, {"quantity": "the top electrode's electron barrier with the polarisation pointing away from it, less that with it pointing towards it, in eV", "methods_and_checks": ["Each is a shorted, periodic stack at 0 K, relaxed in r²SCAN+rVV10 in VASP from one domain, with interfaces that the learned potential PET-MAD proposed. The other methods are single points on that structure. The electrodes are strained onto the film, by amounts and in cells that can differ between members. An alloy is one ordered arrangement. A stack with an electrode of pure Fe, Co or Ni has collinear spin, and any other has no spin, even if it's magnetic. A barrier is the distance from the Fermi level to the film's band edge, extrapolated to its outermost cations along the straight line of the electrostatic potential at its middle's atoms, whose slope is the field. In a polar (001) fluorite that line is fitted with a tail from each face, which falls to 31% a plane, so its field is the one that the middle would have without the faces' distortions. A cubic electrode on a perovskite starts from one registry in both polarities, and otherwise each polarity has its own lowest interfaces. A change in their bonding can outweigh the imperfect screening, and reverse the sign. The barriers' changes on switching also miss our mark. Eight are a mean of 0.7 eV (130%) from measured ones, which is worse than guessing no change. SrRuO₃'s screening length on BaTiO₃ is 2.1 and 3.4 times two measured ones. An electrode twice as thick moved two stacks' changes by 0.05 eV (14 and 10%). Faces of nearly the same energy can have very different barriers, and the search can miss a lower one. Between HfO₂, Hf₀.₅Zr₀.₅O₂ and ZrO₂ on one electrode, beyond the usual shift between those films, 30% of the barriers differed by over 0.25 eV (14% of their mean), and the worst by 2.5 eV, which can reverse the change on switching. So such a difference may come from the face that was found, and not from the film or electrode."], "members": [{"member": "HfO₂", "note": "Its cell has 45 Å², with an electrode strained by up to 2%.", "r²SCAN+rVV10": 0.1, "PBEsol": 0.08, "LDA": 0.08, "RPBE": 0.08, "TASK": 0.1}, {"member": "Hf₀.₅Zr₀.₅O₂", "note": "Its cell has 45 Å², with an electrode strained by up to 3%.", "r²SCAN+rVV10": 0.03, "PBEsol": 0.01, "LDA": 0.01, "RPBE": 0.01, "TASK": 0.03}, {"member": "ZrO₂", "note": "Its cell has 46 Å², with an electrode strained by up to 3%.", "r²SCAN+rVV10": 0.01, "PBEsol": 0.0, "LDA": 0.0, "RPBE": -0.01, "TASK": 0.01}], "agreement": {"margin": 0.05, "all methods": {"on_each_member's_sign": {"agree": 1, "disagree": 0, "too_close_to_tell": 2}, "on_each_pair's_order": {"agree": 2, "disagree": 0, "too_close_to_tell": 1}}, "PBEsol against r²SCAN+rVV10": {"on_each_member's_sign": {"agree": 1, "disagree": 0, "too_close_to_tell": 2}, "on_each_pair's_order": {"agree": 2, "disagree": 0, "too_close_to_tell": 1}, "mean_difference": -0.0167, "mean_absolute_difference_as_percent_of_the_mean_size": null, "mean_absolute_difference_in_changes_between_members_as_percent_of_their_mean_size": 11.1}, "LDA against r²SCAN+rVV10": {"on_each_member's_sign": {"agree": 1, "disagree": 0, "too_close_to_tell": 2}, "on_each_pair's_order": {"agree": 2, "disagree": 0, "too_close_to_tell": 1}, "mean_difference": -0.0167, "mean_absolute_difference_as_percent_of_the_mean_size": null, "mean_absolute_difference_in_changes_between_members_as_percent_of_their_mean_size": 11.1}, "RPBE against r²SCAN+rVV10": {"on_each_member's_sign": {"agree": 1, "disagree": 0, "too_close_to_tell": 2}, "on_each_pair's_order": {"agree": 2, "disagree": 0, "too_close_to_tell": 1}, "mean_difference": -0.02, "mean_absolute_difference_as_percent_of_the_mean_size": null, "mean_absolute_difference_in_changes_between_members_as_percent_of_their_mean_size": 0.0}, "TASK against r²SCAN+rVV10": {"on_each_member's_sign": {"agree": 1, "disagree": 0, "too_close_to_tell": 2}, "on_each_pair's_order": {"agree": 2, "disagree": 0, "too_close_to_tell": 1}, "mean_difference": 0.0, "mean_absolute_difference_as_percent_of_the_mean_size": null, "mean_absolute_difference_in_changes_between_members_as_percent_of_their_mean_size": 0.0}}}, {"quantity": "the top electrode's effective screening length, in Å", "methods_and_checks": ["Each is a shorted, periodic stack at 0 K, relaxed in r²SCAN+rVV10 in VASP from one domain, with interfaces that the learned potential PET-MAD proposed. The other methods are single points on that structure. The electrodes are strained onto the film, by amounts and in cells that can differ between members. An alloy is one ordered arrangement. A stack with an electrode of pure Fe, Co or Ni has collinear spin, and any other has no spin, even if it's magnetic. A barrier is the distance from the Fermi level to the film's band edge, extrapolated to its outermost cations along the straight line of the electrostatic potential at its middle's atoms, whose slope is the field. In a polar (001) fluorite that line is fitted with a tail from each face, which falls to 31% a plane, so its field is the one that the middle would have without the faces' distortions. The effective screening length is ε₀ times the barrier's change on switching, over the displacement field's. A cubic electrode on a perovskite starts from one registry in both polarities, and otherwise each polarity has its own lowest interfaces. A change in their bonding can outweigh the imperfect screening, and reverse the sign. The barriers' changes on switching also miss our mark. Eight are a mean of 0.7 eV (130%) from measured ones, which is worse than guessing no change. SrRuO₃'s screening length on BaTiO₃ is 2.1 and 3.4 times two measured ones. An electrode twice as thick moved two stacks' changes by 0.05 eV (14 and 10%). Faces of nearly the same energy can have very different barriers, and the search can miss a lower one. Between HfO₂, Hf₀.₅Zr₀.₅O₂ and ZrO₂ on one electrode, beyond the usual shift between those films, 30% of the barriers differed by over 0.25 eV (14% of their mean), and the worst by 2.5 eV, which can reverse the change on switching. So such a difference may come from the face that was found, and not from the film or electrode."], "members": [{"member": "HfO₂", "note": "Its cell has 45 Å², with an electrode strained by up to 2%.", "r²SCAN+rVV10": 0.013}, {"member": "Hf₀.₅Zr₀.₅O₂", "note": "Its cell has 45 Å², with an electrode strained by up to 3%.", "r²SCAN+rVV10": 0.005}, {"member": "ZrO₂", "note": "Its cell has 46 Å², with an electrode strained by up to 3%.", "r²SCAN+rVV10": 0.001}]}, {"quantity": "the built-in voltage, as the top's electron barrier less the bottom's at no displacement field, in V", "methods_and_checks": ["Each is a shorted, periodic stack at 0 K, relaxed in r²SCAN+rVV10 in VASP from one domain, with interfaces that the learned potential PET-MAD proposed. The other methods are single points on that structure. The electrodes are strained onto the film, by amounts and in cells that can differ between members. An alloy is one ordered arrangement. A stack with an electrode of pure Fe, Co or Ni has collinear spin, and any other has no spin, even if it's magnetic. A barrier is the distance from the Fermi level to the film's band edge, extrapolated to its outermost cations along the straight line of the electrostatic potential at its middle's atoms, whose slope is the field. In a polar (001) fluorite that line is fitted with a tail from each face, which falls to 31% a plane, so its field is the one that the middle would have without the faces' distortions. The four built-in voltages that we checked against measurements were a mean of 1.3 V (about 190%) off, and two had the wrong sign. Faces of nearly the same energy can have very different barriers, and the search can miss a lower one. Between HfO₂, Hf₀.₅Zr₀.₅O₂ and ZrO₂ on one electrode, beyond the usual shift between those films, 30% of the barriers differed by over 0.25 eV (14% of their mean), and the worst by 2.5 eV, which can reverse the change on switching. So such a difference may come from the face that was found, and not from the film or electrode."], "members": [{"member": "HfO₂", "note": "Its cell has 45 Å², with an electrode strained by up to 2%.", "r²SCAN+rVV10": -0.26, "PBEsol": -0.24, "LDA": -0.24, "RPBE": -0.24, "TASK": -0.29}, {"member": "Hf₀.₅Zr₀.₅O₂", "note": "Its cell has 45 Å², with an electrode strained by up to 3%.", "r²SCAN+rVV10": -0.27, "PBEsol": -0.24, "LDA": -0.24, "RPBE": -0.24, "TASK": -0.29}, {"member": "ZrO₂", "note": "Its cell has 46 Å², with an electrode strained by up to 3%.", "r²SCAN+rVV10": -0.25, "PBEsol": -0.22, "LDA": -0.23, "RPBE": -0.22, "TASK": -0.27}], "agreement": {"margin": 0.05, "all methods": {"on_each_member's_sign": {"agree": 3, "disagree": 0}, "on_each_pair's_order": {"agree": 0, "disagree": 0, "too_close_to_tell": 3}}, "PBEsol against r²SCAN+rVV10": {"on_each_member's_sign": {"agree": 3, "disagree": 0}, "on_each_pair's_order": {"agree": 0, "disagree": 0, "too_close_to_tell": 3}, "mean_difference": 0.0267, "mean_absolute_difference_as_percent_of_the_mean_size": 10.3, "mean_absolute_difference_in_changes_between_members_as_percent_of_their_mean_size": null}, "LDA against r²SCAN+rVV10": {"on_each_member's_sign": {"agree": 3, "disagree": 0}, "on_each_pair's_order": {"agree": 0, "disagree": 0, "too_close_to_tell": 3}, "mean_difference": 0.0233, "mean_absolute_difference_as_percent_of_the_mean_size": 9.0, "mean_absolute_difference_in_changes_between_members_as_percent_of_their_mean_size": null}, "RPBE against r²SCAN+rVV10": {"on_each_member's_sign": {"agree": 3, "disagree": 0}, "on_each_pair's_order": {"agree": 0, "disagree": 0, "too_close_to_tell": 3}, "mean_difference": 0.0267, "mean_absolute_difference_as_percent_of_the_mean_size": 10.3, "mean_absolute_difference_in_changes_between_members_as_percent_of_their_mean_size": null}, "TASK against r²SCAN+rVV10": {"on_each_member's_sign": {"agree": 3, "disagree": 0}, "on_each_pair's_order": {"agree": 0, "disagree": 0, "too_close_to_tell": 3}, "mean_difference": -0.0233, "mean_absolute_difference_as_percent_of_the_mean_size": 9.0, "mean_absolute_difference_in_changes_between_members_as_percent_of_their_mean_size": null}}}, {"quantity": "the energy polarised upwards less downwards, in J/m²", "methods_and_checks": ["Each is a shorted, periodic stack at 0 K, relaxed in r²SCAN+rVV10 in VASP from one domain, with interfaces that the learned potential PET-MAD proposed. The other methods are single points on that structure. The electrodes are strained onto the film, by amounts and in cells that can differ between members. An alloy is one ordered arrangement. A stack with an electrode of pure Fe, Co or Ni has collinear spin, and any other has no spin, even if it's magnetic. These energies have no measured values to be checked against. Faces of nearly the same energy can have very different barriers, and the search can miss a lower one. Between HfO₂, Hf₀.₅Zr₀.₅O₂ and ZrO₂ on one electrode, beyond the usual shift between those films, 30% of the barriers differed by over 0.25 eV (14% of their mean), and the worst by 2.5 eV, which can reverse the change on switching. So such a difference may come from the face that was found, and not from the film or electrode."], "members": [{"member": "HfO₂", "note": "Its cell has 45 Å², with an electrode strained by up to 2%.", "r²SCAN+rVV10": -0.12, "PBEsol": -0.11, "LDA": -0.1, "RPBE": -0.17}, {"member": "Hf₀.₅Zr₀.₅O₂", "note": "Its cell has 45 Å², with an electrode strained by up to 3%.", "r²SCAN+rVV10": -0.15, "PBEsol": -0.14, "LDA": -0.13, "RPBE": -0.19}, {"member": "ZrO₂", "note": "Its cell has 46 Å², with an electrode strained by up to 3%.", "r²SCAN+rVV10": -0.11, "PBEsol": -0.11, "LDA": -0.1, "RPBE": -0.16}], "agreement": {"margin": 0.03, "all methods": {"on_each_member's_sign": {"agree": 3, "disagree": 0}, "on_each_pair's_order": {"agree": 0, "disagree": 0, "too_close_to_tell": 3}}, "PBEsol against r²SCAN+rVV10": {"on_each_member's_sign": {"agree": 3, "disagree": 0}, "on_each_pair's_order": {"agree": 0, "disagree": 0, "too_close_to_tell": 3}, "mean_difference": 0.00667, "mean_absolute_difference_as_percent_of_the_mean_size": 5.3, "mean_absolute_difference_in_changes_between_members_as_percent_of_their_mean_size": null}, "LDA against r²SCAN+rVV10": {"on_each_member's_sign": {"agree": 3, "disagree": 0}, "on_each_pair's_order": {"agree": 0, "disagree": 0, "too_close_to_tell": 3}, "mean_difference": 0.0167, "mean_absolute_difference_as_percent_of_the_mean_size": 13.2, "mean_absolute_difference_in_changes_between_members_as_percent_of_their_mean_size": null}, "RPBE against r²SCAN+rVV10": {"on_each_member's_sign": {"agree": 3, "disagree": 0}, "on_each_pair's_order": {"agree": 0, "disagree": 0, "too_close_to_tell": 3}, "mean_difference": -0.0467, "mean_absolute_difference_as_percent_of_the_mean_size": 36.8, "mean_absolute_difference_in_changes_between_members_as_percent_of_their_mean_size": null}}}, {"quantity": "the energy of the change, with the film polarised upwards, in eV for each atom or OH added, removed or replaced, against the gases' molecules", "methods_and_checks": ["Each is a shorted, periodic stack at 0 K, relaxed in r²SCAN+rVV10 in VASP from one domain, with interfaces that the learned potential PET-MAD proposed. The other methods are single points on that structure. The electrodes are strained onto the film, by amounts and in cells that can differ between members. An alloy is one ordered arrangement. A stack with an electrode of pure Fe, Co or Ni has collinear spin, and any other has no spin, even if it's magnetic. These energies have no measured values to be checked against. Faces of nearly the same energy can have very different barriers, and the search can miss a lower one. Between HfO₂, Hf₀.₅Zr₀.₅O₂ and ZrO₂ on one electrode, beyond the usual shift between those films, 30% of the barriers differed by over 0.25 eV (14% of their mean), and the worst by 2.5 eV, which can reverse the change on switching. So such a difference may come from the face that was found, and not from the film or electrode."], "members": [{"member": "HfO₂", "note": "Its cell has 45 Å², with an electrode strained by up to 2%.", "r²SCAN+rVV10": 3.9, "PBEsol": 3.56, "LDA": 4.0, "RPBE": 3.1}, {"member": "Hf₀.₅Zr₀.₅O₂", "note": "Its cell has 45 Å², with an electrode strained by up to 3%.", "r²SCAN+rVV10": 3.86, "PBEsol": 3.51, "LDA": 3.95, "RPBE": 3.05}, {"member": "ZrO₂", "note": "Its cell has 46 Å², with an electrode strained by up to 3%.", "r²SCAN+rVV10": 3.81, "PBEsol": 3.47, "LDA": 3.91, "RPBE": 3.02}], "agreement": {"margin": 0.05, "all methods": {"on_each_member's_sign": {"agree": 3, "disagree": 0}, "on_each_pair's_order": {"agree": 1, "disagree": 0, "too_close_to_tell": 2}}, "PBEsol against r²SCAN+rVV10": {"on_each_member's_sign": {"agree": 3, "disagree": 0}, "on_each_pair's_order": {"agree": 1, "disagree": 0, "too_close_to_tell": 2}, "mean_difference": -0.343, "mean_absolute_difference_as_percent_of_the_mean_size": 8.9, "mean_absolute_difference_in_changes_between_members_as_percent_of_their_mean_size": 11.1}, "LDA against r²SCAN+rVV10": {"on_each_member's_sign": {"agree": 3, "disagree": 0}, "on_each_pair's_order": {"agree": 1, "disagree": 0, "too_close_to_tell": 2}, "mean_difference": 0.0967, "mean_absolute_difference_as_percent_of_the_mean_size": 2.5, "mean_absolute_difference_in_changes_between_members_as_percent_of_their_mean_size": 11.1}, "RPBE against r²SCAN+rVV10": {"on_each_member's_sign": {"agree": 3, "disagree": 0}, "on_each_pair's_order": {"agree": 1, "disagree": 0, "too_close_to_tell": 2}, "mean_difference": -0.8, "mean_absolute_difference_as_percent_of_the_mean_size": 20.7, "mean_absolute_difference_in_changes_between_members_as_percent_of_their_mean_size": 22.2}}}, {"quantity": "the energy of the change, with the film polarised downwards, in eV for each atom or OH added, removed or replaced, against the gases' molecules", "methods_and_checks": ["Each is a shorted, periodic stack at 0 K, relaxed in r²SCAN+rVV10 in VASP from one domain, with interfaces that the learned potential PET-MAD proposed. The other methods are single points on that structure. The electrodes are strained onto the film, by amounts and in cells that can differ between members. An alloy is one ordered arrangement. A stack with an electrode of pure Fe, Co or Ni has collinear spin, and any other has no spin, even if it's magnetic. These energies have no measured values to be checked against. Faces of nearly the same energy can have very different barriers, and the search can miss a lower one. Between HfO₂, Hf₀.₅Zr₀.₅O₂ and ZrO₂ on one electrode, beyond the usual shift between those films, 30% of the barriers differed by over 0.25 eV (14% of their mean), and the worst by 2.5 eV, which can reverse the change on switching. So such a difference may come from the face that was found, and not from the film or electrode."], "members": [{"member": "HfO₂", "note": "Its cell has 45 Å², with an electrode strained by up to 2%.", "r²SCAN+rVV10": 4.08, "PBEsol": 3.72, "LDA": 4.14, "RPBE": 3.33}, {"member": "Hf₀.₅Zr₀.₅O₂", "note": "Its cell has 45 Å², with an electrode strained by up to 3%.", "r²SCAN+rVV10": 4.06, "PBEsol": 3.71, "LDA": 4.13, "RPBE": 3.31}, {"member": "ZrO₂", "note": "Its cell has 46 Å², with an electrode strained by up to 3%.", "r²SCAN+rVV10": 3.97, "PBEsol": 3.63, "LDA": 4.05, "RPBE": 3.24}], "agreement": {"margin": 0.05, "all methods": {"on_each_member's_sign": {"agree": 3, "disagree": 0}, "on_each_pair's_order": {"agree": 2, "disagree": 0, "too_close_to_tell": 1}}, "PBEsol against r²SCAN+rVV10": {"on_each_member's_sign": {"agree": 3, "disagree": 0}, "on_each_pair's_order": {"agree": 2, "disagree": 0, "too_close_to_tell": 1}, "mean_difference": -0.35, "mean_absolute_difference_as_percent_of_the_mean_size": 8.7, "mean_absolute_difference_in_changes_between_members_as_percent_of_their_mean_size": 18.2}, "LDA against r²SCAN+rVV10": {"on_each_member's_sign": {"agree": 3, "disagree": 0}, "on_each_pair's_order": {"agree": 2, "disagree": 0, "too_close_to_tell": 1}, "mean_difference": 0.07, "mean_absolute_difference_as_percent_of_the_mean_size": 1.7, "mean_absolute_difference_in_changes_between_members_as_percent_of_their_mean_size": 18.2}, "RPBE against r²SCAN+rVV10": {"on_each_member's_sign": {"agree": 3, "disagree": 0}, "on_each_pair's_order": {"agree": 2, "disagree": 0, "too_close_to_tell": 1}, "mean_difference": -0.743, "mean_absolute_difference_as_percent_of_the_mean_size": 18.4, "mean_absolute_difference_in_changes_between_members_as_percent_of_their_mean_size": 18.2}}}]}